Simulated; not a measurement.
{"formula": "IrSe2", "space_group": "Pnma", "property": "relaxed structure and ground state", "method": {"name": "SCAN", "program": "VASP 6.6.1", "in_general": "The crystal is relaxed with density functional theory in VASP, a plane-wave PAW code, using SCAN, a meta-GGA functional, with spin. DFT starts from a learned potential's guess (PET-MAD or PET-OMat) where that lies near the starting structure, and from the starting structure too where the guess goes far. A few collinear magnetic orders are tried wherever a moment survives, and the relaxation keeps the starting symmetry unless such an order lowers it. All this is at 0 K, for perfectly ordered crystals, without zero-point energy, spin–orbit coupling, a Hubbard U or long-range dispersion forces. VASP gives the energies, forces and stresses, and our own optimiser moves the atoms and the cell, with the stress corrected for the finite cutoff."}, "structure": {"cell": {"a": 20.986, "b": 3.748, "c": 5.943}, "sites": [["Ir", "4c", 0.0766, 0.25, 0.0673], ["Ir", "4c", 0.3046, 0.25, 0.0554], ["Se", "4c", 0.1226, 0.25, 0.4486], ["Se", "4c", 0.2618, 0.25, 0.6792], ["Se", "4c", 0.3613, 0.25, 0.4245], ["Se", "4c", 0.4903, 0.25, 0.7228]], "relaxed_in": "SCAN", "starting_structure": "a measured one from the Crystallography Open Database", "before_relaxation": {"space_group": "Pnma", "cell": {"a": 20.94, "b": 3.74, "c": 5.93}, "sites": [["Ir", "4c", 0.076, 0.25, 0.073], ["Ir", "4c", 0.304, 0.25, 0.058], ["Se", "4c", 0.121, 0.25, 0.455], ["Se", "4c", 0.263, 0.25, 0.676], ["Se", "4c", 0.363, 0.25, 0.426], ["Se", "4c", 0.493, 0.25, 0.73]]}}, "values": {"volume_Å3_per_atom": 19.48, "density_g_per_cm3": 9.95, "formation_energy_eV_per_atom": -0.408, "band_gap_eV": 0.31, "least_direct_gap_eV": 0.68, "magnetic_order": "none"}, "measured": ["Measured at an unlisted temperature: a = 20.940 Å, b = 3.740 Å and c = 5.930 Å (Wyckoff, Crystal Structures, volume 1, 1963; COD 9009096). The relaxed volume is 0.7% larger. In the measured cell, the relaxed fractional coordinates put every atom within 0.08 Å of its measured place."], "notes_on_the_results": {"notes": ["Relaxed IrSe₂: space group Pnma, 24 atoms in the primitive cell, 19.48 Å³ per atom, 9.95 g/cm³", "Neighbours: Ir1 has 6 Se at 2.44 to 2.52 Å [IrSe₆ octahedron, angles 81 to 101°]. Ir2 has 6 Se (1 at 2.41, 2 at 2.45 and 3 at 2.50 Å) [IrSe₆ octahedron, angles 81 to 100°]. Se1 has 3 Ir (1 at 2.46 and 2 at 2.50 Å). Se2 has 3 Ir (1 at 2.41 and 2 at 2.45 Å) and 1 Se at 2.58 Å. Se3 has 3 Ir (2 at 2.44 and 1 at 2.50 Å) and 1 Se at 2.58 Å. Se4 has 3 Ir (1 at 2.50 and 2 at 2.52 Å). The shortest Ir–Ir distance is 3.75 Å.", "Formation energy: −0.408 eV per atom, from fcc Ir (space group Fm-3m) and trigonal Se (space group P3_121).", "Magnetism: no moments survive from a start with parallel spins.", "Band gap (SCAN): 0.31 eV, indirect, from a point near k = (0, 0.14, 0.04) to the zone-boundary point k = (0, 0.5, 0.5). The least direct gap is 0.68 eV, at a point near k = (0, 0, 0.14). Here k is in the reciprocal axes of the conventional cell."]}, "run_times": {"this_calculation": ["VASP, SCAN single point (24 atoms, 15 k-points, spin-polarised, light settings): 9.0 min on 4 vCPUs (Intel Xeon).", "VASP, SCAN single point, 2 runs (24 atoms): 5.0 min (48 k-points) and 8.8 min (96 k-points) on 16 vCPUs.", "The learned potential PET-OMat, finite-difference Hessian to precondition DFT's relaxation (24 atoms): 9 s on 4 vCPUs (Intel Xeon).", "VASP, SCAN relaxation (24 atoms, 24 k-points, 4 steps): 10 min on 16 vCPUs (AMD EPYC).", "VASP, SCAN single point with band energies (24 atoms, 48 k-points, bands at 120 k-points): 24 min on 16 vCPUs (Intel Xeon).", "Together these used 13 vCPU-hours."]}}